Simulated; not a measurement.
{"formula": "CsAsSe3", "space_group": "P2_1", "property": "band gap", "method": {"name": "HSE06, without phonons or spin–orbit coupling, but for the values that name the coupling", "program": "dft", "known_error": "In our tests on 150 semiconductors to which it gave 1 to 4 eV, HSE06 missed the measured gap by 0.3 eV on average, and was up to about 1 eV too narrow in ionic ones."}, "notes": ["HSE06's band edges were sought on its k-mesh, at points where the ground state's bands lie at or near their edges, and where its own levels pointed to a narrower gap. So a place that symmetry doesn't fix is usually taken from those bands, and is only rough.", "In our tests on 16 gaps under 4 eV, HSE06 with the coupling was 0.2 eV narrower than measured on average, and it can be 1 eV narrower in an ionic crystal.", "Coordinates of k are in the reciprocal axes of the conventional cell."], "structure": {"cell": {"a": 5.015, "b": 7.871, "c": 8.548, "beta": 99.9}, "sites": [["Cs", "2a", 0.0625, 0, 0.1862], ["As", "2a", 0.2824, 0.0488, 0.7573], ["Se", "2a", 0.0885, 0.4015, 0.4182], ["Se", "2a", 0.4157, 0.6139, 0.4408], ["Se", "2a", 0.486, 0.8292, 0.905]], "relaxed_in": "r²SCAN+rVV10", "starting_structure": "a calculated one from the Alexandria database"}, "values": {"band_gap_eV": 2.08, "gap_type": "direct", "valence_top_at": "near k = (0.32, 0, −0.56)", "conduction_bottom_at": "near k = (0.32, 0, −0.56)", "least_direct_gap_eV": 2.08, "band_gap_with_spin_orbit_eV": 2.0}, "ground_state": {"method": "r²SCAN+rVV10", "program": "dft", "energy_above_hull_meV_per_atom": 0, "band_gap_eV": 1.58, "magnetic_order": "none"}, "notes_on_the_results": {"notes": ["The gap with spin–orbit coupling is HSE06's, less the 0.08 eV that the coupling takes from the gap in r²SCAN on this structure."]}, "run_times": {"this_property": ["HSE06 single point with band energies (10 atoms, 36 k-points, bands at 9 k-points): 18 s on 16 vCPUs (AMD EPYC).", "r²SCAN single point, 2 runs (10 atoms): 8 s (36 k-points) and 22 s (128 k-points) on 4 vCPUs (AMD EPYC 9R45).", "r²SCAN single point with band energies, 3 runs (10 atoms, 36 k-points): from 35 s (bands at 36 k-points) to 45 s (bands at 76 k-points) on 4 vCPUs (Intel Xeon), summing to 1.9 min.", "r²SCAN+SOC single point with band energies (10 atoms, 36 k-points, with a search for the band edges over many further k-points): 51 s on 16 vCPUs (AMD EPYC).", "Together these used 28 vCPU-minutes.", "Of these, the runs added for a study of the band edges with spin–orbit coupling (methods run: r²SCAN, r²SCAN+SOC) used 23 vCPU-minutes.", "A calculation may also rest on runs that weren't added for it."]}}